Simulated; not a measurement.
{"material": "amorphous Zr₇₇Al₂₃ oxide", "nominal_atomic_percent": {"Al": 7.97, "O": 65.34, "Zr": 26.69}, "how_its_cells_were_made": "The learned potential PET-MAD-S 1.6 cooled 6 melts of about 100 atoms (starting temperature 3200 to 3900 K) at 70 to 85 K/ps, with its pressure corrected to DFT's, to 45% of their starting temperature, and then to 300 K in a few ps. VASP, in r²SCAN+rVV10 without spin, then relaxed each glass's atoms and volume at 0 K. Springs kept the hot anions from pairing. So fast a quench leaves more disorder than a real glass has, and the composition may really crystallise or unmix.", "cell": "Number 6 of 6. One cell's values scatter about the glass's.", "atoms_in_the_cell": {"Al": 8, "O": 64, "Zr": 26}, "structure": {"method": "A learned potential's quench, last relaxed in r²SCAN+rVV10 by our DFT code.", "cubic_cell_side_angstrom": 10.617, "positions_angstrom": {"Al": [[7.07, 4.97, 1.5], [2.56, 9.43, 7.89], [8.58, 1.75, 1.78], [0.8, 6.91, 8.4], [10.54, 5.51, 5.85], [8.81, 9.98, 10.37], [7.48, 1.35, 9.27], [7.61, 3.2, 4.05]], "O": [[10.4, 3.03, 9.56], [9.87, 10.25, 5.48], [9.93, 7.77, 8.05], [9.52, 5.41, 9.92], [3.27, 4.92, 3.41], [7.62, 2.69, 8.15], [5.78, 1.19, 8.92], [2.75, 4.55, 6.21], [5.26, 7.83, 7.01], [2.11, 5.45, 1.16], [4.85, 5.79, 5.46], [7.88, 8.43, 10.22], [0.43, 5.0, 4.24], [7.88, 10.34, 8.69], [2.34, 10.12, 9.56], [0.18, 7.61, 3.68], [9.74, 1.19, 7.65], [4.89, 3.6, 7.95], [10.04, 4.17, 6.86], [5.4, 5.02, 2.08], [8.36, 8.46, 3.39], [1.41, 1.35, 4.55], [8.95, 6.26, 5.51], [2.87, 8.89, 6.09], [9.89, 2.96, 1.67], [3.79, 10.49, 1.35], [4.07, 10.54, 4.0], [6.51, 10.24, 1.5], [7.0, 4.28, 10.5], [1.14, 6.49, 6.65], [1.3, 10.52, 7.22], [2.43, 7.76, 8.43], [10.23, 5.94, 1.77], [8.34, 1.09, 0.16], [1.81, 3.07, 1.6], [6.26, 3.39, 5.21], [6.79, 6.69, 4.24], [7.12, 2.08, 2.72], [2.63, 8.04, 1.13], [5.04, 8.12, 2.43], [2.75, 2.1, 9.38], [7.68, 8.59, 6.82], [4.24, 2.59, 3.27], [5.21, 9.39, 9.74], [4.78, 2.11, 0.79], [10.32, 10.04, 9.41], [3.86, 5.84, 8.21], [1.49, 5.26, 9.14], [7.24, 5.49, 7.86], [4.04, 2.04, 6.02], [3.99, 10.5, 7.66], [3.03, 7.33, 3.96], [8.99, 2.58, 4.89], [6.34, 0.37, 6.33], [1.42, 2.49, 7.27], [7.95, 4.58, 2.99], [0.71, 7.45, 10.22], [9.59, 0.69, 2.73], [0.88, 0.85, 0.54], [5.09, 6.76, 10.37], [7.63, 6.66, 1.44], [9.79, 9.1, 1.11], [1.32, 9.96, 2.62], [3.86, 4.48, 10.24]], "Zr": [[4.95, 6.43, 3.47], [1.14, 9.39, 0.46], [4.12, 3.81, 4.96], [0.34, 4.28, 0.51], [8.82, 6.52, 3.47], [3.0, 6.51, 10.19], [3.28, 6.84, 6.5], [2.94, 0.38, 5.72], [1.48, 6.13, 3.06], [2.8, 3.84, 8.16], [9.46, 9.6, 7.4], [5.65, 5.07, 9.2], [0.85, 1.23, 8.94], [9.34, 7.16, 0.23], [5.27, 0.96, 2.43], [8.96, 4.14, 8.46], [5.97, 2.18, 6.89], [6.96, 6.81, 6.27], [9.95, 9.48, 3.61], [6.12, 8.45, 0.67], [10.48, 1.88, 5.95], [0.84, 1.51, 2.41], [3.23, 9.09, 2.83], [5.99, 9.61, 7.75], [3.72, 3.77, 1.58], [4.1, 0.65, 9.98]]}}, "density": {"method": "The volume that VASP's r²SCAN+rVV10 gave after the learned potential's quench.", "known_error": "It was 4% from the measured density (root mean square) in 45 oxide glasses and dense films.", "g_per_cm3": 5.01}, "thermal_conductivity": {"method": "Calculated by the harmonic theory of Allen and Feldman, in r²SCAN+rVV10 without spin, by our plane-wave PAW DFT code. That relaxed the cell's atoms again at its volume, to 0.003 eV/Å, and found its force constants by perturbation theory, at 500 eV and Γ. They were interpolated to 4×4×4 wavevectors, with the long-ranged forces of the Born charges. A mode's diffusivity sums its couplings to the others by the heat flux, and we gave that sum's delta function a Gaussian's standard deviation of 1.2 meV, which is four spacings of the lower half of the modes. The modes have Bose–Einstein statistics, and the structure is frozen at every temperature. Anharmonicity, the long free paths of sound waves, any electrons' heat and a film's interfaces are left out.", "known_error": "It usually reads low, and it failed its check on films. For about 55 bulk oxide glasses at room temperature, it gave a median 0.8 of the measured value, and 0.65 to 1.1 for eight in ten. About a quarter of those were measured as diffusivities, which we multiplied by our own heat capacities. For 19 oxide and nitride films the median was 0.8 too, but that range was 0.5 to 1.6, and it predicted the changes between one laboratory's films no better than assuming none. In–Zn and In–Ga–Zn oxides read 0.45 to 0.75, and no oxide of Hf or Zr could be checked. Other temperatures are nearly unchecked, and the cold values can be much lower still, as Si₃N₄'s was at 100 K.", "at_300_k_w_per_m_k": 1.06, "along_x_y_and_z_at_300_k_w_per_m_k": [1.02, 1.13, 1.04], "by_temperature_w_per_m_k": {"100 K": 0.484, "150 K": 0.706, "200 K": 0.867, "250 K": 0.981, "300 K": 1.06, "400 K": 1.16, "500 K": 1.22, "600 K": 1.25}}, "dielectric_response": {"method": "Perturbation theory in r²SCAN+rVV10 by our DFT code, on a shifted 2×2×2 mesh, with the ions' part from the harmonic modes at Γ. One soft mode can dominate that part in a cell.", "known_error": "These weren't themselves checked against measurements. In 356 oxide cells both constants were a median 2% above those of a method in VASP, whose static constant erred by about 25% against measured oxides. That one was 1.6 to 1.8 times too high for five of nine films with much La or Zr, and only 0.4 to 0.6 of the four highest measured constants, those of Nb₂O₅, SrTa₂O₆, LaLuO₃ and a bismuth borate.", "electronic_dielectric_constant": 4.3, "static_dielectric_constant": 20.3, "mean_born_charges_e": {"Al": 3.01, "O": -2.43, "Zr": 5.05}}, "run_times": ["r²SCAN+rVV10 relaxation, perturbation theory with a field and Allen–Feldman sums in our DFT code (98 atoms): 512 s on 16 vCPUs (AMD EPYC)."]}